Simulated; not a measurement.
{"formula": "GaAlAs2", "space_group": "P-4m2", "property": "lattice thermal conductivity", "of": {"temperature_K": 600}, "method": {"name": "the phonons' Boltzmann equation with three-phonon, four-phonon and isotope scattering, and wave-like tunnelling between branches, on forces from r²SCAN", "program": "The DFT code, phono3py 4.13 and FourPhonon 1.3, with our own scripts for the force constants", "known_error": "In our test of r²SCAN near 300 K on 44 crystals that are bonded in three dimensions, it lay typically 13% above single crystals' measured values and 50% above polycrystals', and one in ten was off by a factor of 2."}, "notes": ["The conductivity is the ordered model's. Scattering by disorder is left out, so the disordered alloy's may be several times lower, above all where it mixes unlike masses.", "The conductivity is a mean over directions, for the perfect lattice as it is at 0 K, whether or not that survives to this temperature.", "The force constants were fitted to the forces in 128 randomly displaced supercells, with Born charges found by perturbation theory with r²SCAN.", "The strongest bonds set the cubic forces' share, which says little of a loosely held atom.", "The carriers' medians are weighted by the heat that each mode carries, and that of the free path needn't be the product of the other two. These medians follow whichever modes still carry the heat, so more scattering can raise them.", "Branches are counted from the lowest at each wavevector.", "The phonons' mesh has 3,757 wavevectors, and a listed mode's share of the heat is that of all its equivalent wavevectors together. The modes nearest Γ also stand for the longer waves that the mesh misses, so their shares, and those of the lowest frequencies, depend on the mesh. The four-phonon rates are sampled at random, so the lifetime and share of a mode that is scattered mostly that way can be far off.", "The grains' walls are taken to scatter every phonon.", "Wavevectors q are in the reciprocal axes of the conventional cell.", "The remaining notes are on the crystal's structure and ground state.", "The gap in r²SCAN is typically 20 to 30% too narrow, by our tests."], "values": {"conductivity_W_per_m_K": 19, "conductivity_by_axis_W_per_m_K": {"a": 20, "b": 20, "c": 17}, "isotopically_pure_conductivity_W_per_m_K": 19, "conductivity_in_100_nm_grains_W_per_m_K": 9.1, "lattice_thermal_diffusivity_mm2_per_s": 11, "isochoric_heat_capacity_MJ_per_m3_K": 1.77, "heat_carriers": {"median_free_path_nm": 110, "median_speed_km_per_s": 2.7, "median_lifetime_ps": 35, "percent_of_heat_capacity_that_carries_half_the_heat": 1.6}, "frequency_below_which_heat_is_carried_cm-1": {"50%": 60, "90%": 121}, "percent_of_heat_by_frequency_cm-1": {"0 to 20": 6, "20 to 40": 24, "40 to 60": 20, "60 to 80": 20, "80 to 100": 13, "100 to 120": 7, "120 to 140": 4, "140 to 160": 1, "160 to 180": 2, "over 180": 4}, "percent_of_heat_by_branch": {"1": 31, "2": 27, "3": 24, "4": 8, "5": 7, "6": 2, "7 to 12": 1}, "modes_that_carry_the_most_heat": [{"branch": 3, "at": "q = (1/17, 0, 0)", "equivalent_wavevectors": 4, "frequency_cm-1": 28, "speed_km_per_s": 5.5, "lifetime_ps": 220, "percent_of_heat": 3.3}, {"branch": 3, "at": "q = (1/17, 0, 1/13)", "equivalent_wavevectors": 8, "frequency_cm-1": 39, "speed_km_per_s": 5.7, "lifetime_ps": 81, "percent_of_heat": 2.2}, {"branch": 3, "at": "q = (1/17, 1/17, 0)", "equivalent_wavevectors": 4, "frequency_cm-1": 35, "speed_km_per_s": 5.0, "lifetime_ps": 150, "percent_of_heat": 1.6}, {"branch": 1, "at": "q = (2/17, 1/17, 1/13)", "equivalent_wavevectors": 16, "frequency_cm-1": 35, "speed_km_per_s": 3.2, "lifetime_ps": 120, "percent_of_heat": 1.6}, {"branch": 1, "at": "q = (1/17, 0, 0)", "equivalent_wavevectors": 4, "frequency_cm-1": 13, "speed_km_per_s": 2.6, "lifetime_ps": 470, "percent_of_heat": 1.6}, {"branch": 3, "at": "q = (1/17, 1/17, 1/13)", "equivalent_wavevectors": 8, "frequency_cm-1": 45, "speed_km_per_s": 5.2, "lifetime_ps": 78, "percent_of_heat": 1.6}, {"branch": 1, "at": "q = (1/17, 0, 1/13)", "equivalent_wavevectors": 8, "frequency_cm-1": 18, "speed_km_per_s": 2.7, "lifetime_ps": 260, "percent_of_heat": 1.6}, {"branch": 1, "at": "q = (1/17, 1/17, 1/13)", "equivalent_wavevectors": 8, "frequency_cm-1": 22, "speed_km_per_s": 3.0, "lifetime_ps": 240, "percent_of_heat": 1.5}], "heat_capacity_weighted_anharmonic_linewidth_percent_of_frequency": 0.89, "cubic_forces_at_classical_thermal_displacements_percent_of_harmonic": 22, "four_phonon_percent_of_heat_carrying_phonons_scattering": 18, "tunnelling_percent_of_conductivity": 0}, "structure": {"cell": {"a": 4.013, "c": 5.668}, "sites": [["Ga", "1a", 0, 0, 0], ["Al", "1c", 0.5, 0.5, 0.5], ["As", "2g", 0, 0.5, 0.2507]], "relaxed_in": "r²SCAN", "starting_structure": "an ordered model of a disordered alloy, made by putting other elements into a structure from the Materials Project or the Crystallography Open Database and relaxing it with the learned potential PET-OMat"}, "ground_state": {"method": "r²SCAN", "program": "dft", "energy_above_hull_meV_per_atom": 4, "magnetic_order": "none"}, "notes_on_the_results": {"notes": ["The conductivity would be 25% higher without four-phonon scattering, and 1% lower in the relaxation-time approximation.", "Our own correction for the longest sound waves, which phono3py's mesh samples poorly, gives 8% of the conductivity.", "A separate calculation of its harmonic spectrum, by frozen waves, found no imaginary mode at its own wavevectors."]}, "run_times": {"this_property": ["Drawing of randomly displaced supercells: 1 s on 4 vCPUs (AMD EPYC).", "r²SCAN single point, 116 runs: from 6 s (16 atoms, 2×2×2 k-mesh) to 39 s (28 atoms, 12 k-points) on 4 vCPUs, summing to 36 min.", "r²SCAN single point, 16 runs: from 7 s (32 atoms, 12 k-points) to 21 s (32 atoms, 3×3×3 k-mesh) on 16 vCPUs, summing to 3.2 min.", "r²SCAN DFPT permittivity and Born charges with their ground state (4 atoms, 150 k-points, 968-point k-mesh for the density and further k-points of its own for the field's response): 30 s on 4 vCPUs (AMD EPYC).", "phono3py and FourPhonon, phonon Boltzmann transport with three-phonon scattering and randomly sampled four-phonon processes, after a fit of force constants to given forces (4 atoms, 3,757 three-phonon q-points): 2.1 min on 16 vCPUs (Intel Xeon).", "Together these used 3.8 vCPU-hours."]}}